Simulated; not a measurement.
{"formula": "BaWO4", "space_group": "P2_1/c", "property": "surface energy and band edges", "of": {"face": "(1 0 0)", "terminations": ["O, with O at 0.12 Å, O at 0.23 Å, O at 0.37 Å and Ba2W2 at 1.20 Å beneath it as cut", "O, with 2 O at 1.03 Å beneath it as cut"]}, "method": {"name": "r²SCAN on a slab, with HSE06 for the band edges that are marked so", "program": "dft", "known_error": "In our tests on ten faces, ionisation energies were on average 0.4 eV off in HSE06 and 0.8 in r²SCAN, and up to 1.1 and 1.7 too low (MgO), and seven faces' affinities 0.3 and 0.4 eV off on average, and up to 0.9 and 1.2; the surface energy is untested."}, "notes": ["The slab's two sides differ, so its energy and stress are their means, and any pair of numbers is in the order of the terminations.", "The slab is bare and stoichiometric. A learned potential (PET-OMat) chose its cut and starting positions, from which r²SCAN relaxed it, with its middle held. A reconstruction may have been missed.", "The values leave out spin–orbit coupling.", "The remaining notes are on the crystal's structure and ground state.", "A real form can lie above another if it is made at high pressure or temperature. DFT can also misrank two forms, as r²SCAN puts rutile above anatase, and hcp Co above bcc.", "In a wide-gap oxide of Ti, V, Nb, Ta, Mo or W, the gap in r²SCAN is typically 0 to 15% below the measured edge of absorption, by our tests."], "caution": "Some of these results are doubtful; see the notes after them.", "values": {"mean_surface_energy_J_per_m2": 0.44, "ionisation_energy_eV": [7.18, 6.61], "electron_affinity_eV": [3.07, 2.5], "ionisation_energy_hse06_eV": [7.94, 7.35], "electron_affinity_hse06_eV": [2.78, 2.19], "mean_tensile_surface_stress_averaged_over_directions_N_per_m": 0.7, "outer_atoms_move_out_from_slab_middle_A": [{"O": -0.01}, {"O": -0.7}]}, "structure": {"cell": {"a": 7.513, "b": 7.168, "c": 14.758, "beta": 116.23}, "sites": [["Ba", "4e", -0.0002, 0.1539, 0.1574], ["Ba", "4e", 0.4969, 0.5633, 0.8536], ["W", "4e", 0.0112, 0.1563, 0.4186], ["W", "4e", 0.4269, 0.5546, 0.5838], ["O", "4e", 0.1237, 0.0736, 0.5746], ["O", "4e", 0.1437, 0.7515, 0.7056], ["O", "4e", 0.1606, 0.1358, 0.974], ["O", "4e", 0.1779, 0.0232, 0.3875], ["O", "4e", 0.2235, 0.7264, 0.5465], ["O", "4e", 0.3797, 0.0856, 0.1718], ["O", "4e", 0.374, 0.1885, 0.83], ["O", "4e", 0.4223, 0.635, 0.4464]], "relaxed_in": "r²SCAN", "starting_structure": "a calculated one from the Materials Project", "slab": {"atoms": 144, "thickness_A": 20.2, "surface_cell": {"a": 7.17, "b": 14.76, "gamma": 90.0}}}, "ground_state": {"method": "r²SCAN", "program": "dft", "energy_above_hull_meV_per_atom": 35, "magnetic_order": "none"}, "notes_on_the_results": {"notes": ["Relaxing moves O atoms by up to 1.1 Å, so the values are of a face that has rearranged, and may no longer end as it was cut.", "The cut breaks 13.2 Ba–O (2.57 to 3.06 Å) and 3.8 W–O (2.21 to 2.37 Å) bonds per nm², besides 3.8 Ba–O (3.46 to 3.52 Å) contacts, for the two new faces together.", "The remaining notes are on the crystal's structure and ground state.", "The crystal lies 35 meV per atom above another structure of this formula, one from the Materials Project in space group I4_1/a."]}, "run_times": {"this_property": ["The learned potential PET-OMat, first guess at the structure, which DFT may not use (48 atoms): 12 s on 4 vCPUs (Intel Xeon).", "The learned potential PET-OMat, screening and relaxations of candidate slabs, 4 runs: from 3.0 min (at most 128 atoms, 1 face) to 16 min (at most 200 atoms, 7 faces) on 16 vCPUs, summing to 33 min.", "r²SCAN single point, 12 runs: from 10 s (48 atoms, 18 k-points) to 84 s (144 atoms, 6 k-points, cell with vacuum) on 16 vCPUs, summing to 6.7 min.", "r²SCAN single point (48 atoms, 4 k-points, cell with vacuum): 37 s on 4 vCPUs (Intel Xeon).", "r²SCAN relaxation in a fixed cell, 6 runs (cell with vacuum): from 19 s (48 atoms, 9 k-points, 6 steps) to 4.3 min (144 atoms, 6 k-points, 7 steps) on 16 vCPUs, summing to 14 min.", "r²SCAN single point with band energies, 4 runs: from 6 s (48 atoms, 12 k-points, bands at 1 k-point) to 7.2 min (144 atoms, 6 k-points, bands at 14 k-points, cell with vacuum) on 16 vCPUs, summing to 17 min.", "r²SCAN single point with band energies (48 atoms, 8 k-points, bands at 1 k-point): 22 s on 4 vCPUs (Intel Xeon).", "HSE06 single point with band energies (48 atoms, 8 k-points, bands at 1 k-point): 42 s on 32 vCPUs (AMD EPYC).", "HSE06 single point, 3 runs (cell with vacuum): from 31 s (48 atoms, 4 k-points) to 2.5 min (96 atoms, 2 k-points) on 16 vCPUs, summing to 4.3 min.", "Together these used 20 vCPU-hours.", "These runs were for 3 cuts of its faces together."]}}